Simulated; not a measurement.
{"formula": "HfCoPt6", "space_group": "P4/mmm", "property": "magnetic ground state among collinear orders", "method": {"name": "r²SCAN", "program": "dft", "known_error": "On metals of V to Ni other than oxides and halides in our tests, it told rightly whether a magnet has a net moment or is an antiferromagnet in 82 of 96, made strong magnets' net moments 14% too large on average, and gave moments to 13 of 22 that have no magnetic order. Its competing phases and elements may have used any of our builds. Put on one zero, their energies agreed within 0.13 meV per atom in nine of ten, but about one magnetic run in fifty ended in another state."}, "notes": ["The moments are spins alone, and a site's is that within a sphere whose radius is about 0.4 of its atom's shortest bond.", "A label such as Pt1 counts that element's sites, in the structure's order.", "The values with spin–orbit coupling rest on a further run, with no atom moved and the spins started along c. All the others leave it out.", "Moments that are too large can reverse the polarisation's sign, as they do in iron.", "r²SCAN puts the magnetic metals Cr, Fe and Co too low in energy beside many of their compounds, so one that has been made can seem unstable, most of all where that element is among its competing phases.", "In our tests r²SCAN made most magnetic metals' net moments too large, a few by over half. A weak moment can be several times too large, and even a large one may not be real."], "caution": "Some of these results are doubtful; see the notes after them.", "values": {"magnetic_order": "ferromagnetic", "kind_of_order_is_decided_in_this_method": true, "net_moment_μB_per_formula_unit": 3.21, "magnetisation_T": 0.3, "site_moments_μB": {"Co": 2.4, "Pt1": 0.17, "Pt2": 0.15}, "spin_polarisation_at_fermi_level_percent": -9, "with_spin_orbit": {"sizes_of_spin_moments_μB": {"Co": 2.38, "Pt": 0.15}, "net_spin_moment_μB_per_formula_unit": 3.16}, "without_it_on_the_same_k_points": {"sizes_of_spin_moments_μB": {"Co": 2.4, "Pt": 0.16}, "net_spin_moment_μB_per_formula_unit": 3.24}, "list_of_orders": [{"order": "spins opposed in none of the Co–Co pairs at 3.93 Å and all at 5.59 Å", "energy_meV_per_magnetic_atom": -11.1}, {"order": "parallel spins", "energy_meV_per_magnetic_atom": 0}, {"order": "spins opposed in none of the Co–Co pairs at 3.93 Å and half at 5.59 Å", "energy_meV_per_magnetic_atom": 2.6}, {"order": "spins opposed in all of the Co–Co pairs at 3.93 Å and half at 5.59 Å", "energy_meV_per_magnetic_atom": 41}]}, "structure": {"cell": {"a": 5.591, "c": 3.928}, "sites": [["Hf", "1a", 0, 0, 0], ["Co", "1c", 0.5, 0.5, 0], ["Pt", "2f", 0, 0.5, 0], ["Pt", "4k", 0.2533, 0.2533, 0.5]], "relaxed_in": "r²SCAN", "starting_structure": "a calculated one from the Alexandria database"}, "ground_state": {"method": "r²SCAN", "program": "dft", "energy_above_hull_meV_per_atom": 9}, "notes_on_the_results": {"notes": ["By their coarse meshes of k-points, the list's energies can be several meV off.", "The polarisation is averaged over about 0.1 eV, and is negative since it favours the minority spin.", "This is the lowest state found from seven collinear starts. The list's distances and energies, per Co, are from rougher runs with fewer k-points, on the structure relaxed from parallel spins. With the two compared states relaxed and with the full k-points, the best other state lies 9.4 meV per Co higher. The list leaves out further states, from +57 up."]}}